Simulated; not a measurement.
{"formula": "AgAuF6", "space_group": "R-3", "property": "dielectric response", "method": {"name": "r²SCAN perturbation theory, at 0 K", "program": "dft", "known_error": "In our tests against measurements, in r²SCAN, electronic permittivities over 5, in transition metals' compounds, were typically 16% too high (12 crystals), and static ones under 20 in those compounds were 13% off (10, mostly measured at room temperature)."}, "notes": ["In our tests on crystals that have gaps under 1.5 eV and no Pb or Bi, the electronic permittivity was up to 40% off.", "The indices and the reflectance, at normal incidence, hold well below the gap and above the vibrations, and the polarisability is by Clausius and Mossotti's relation. A single permittivity is a mean over directions, and the single index and the reflectance follow from the mean electronic permittivity. The principal indices are listed lowest first, and the birefringence is their spread.", "Tensors have x along a and y in the plane of a and b, and a Born tensor is that of the atom at its site's listed position, with a row for each direction of the field.", "The listed frequencies are harmonic, at Γ and transverse, with each degenerate set given once. Stability away from Γ wasn't calculated.", "The values leave out spin–orbit coupling.", "The remaining notes are on the crystal's structure and ground state.", "r²SCAN puts Cu's and Ag's filled d levels too high, so such a compound's gap is typically 1 to 2 eV too narrow, and can close."], "caution": "Some of these results are doubtful; see the notes after them.", "values": {"static_permittivity": 13.3, "electronic_permittivity": 10.9, "ionic_permittivity": 2.4, "refractive_index": 3.3, "principal_refractive_indices": [3.254, 3.254, 3.382], "birefringence": 0.127, "reflectance_below_the_gap": 0.286, "electronic_polarisability_Å3_per_formula_unit": 24.7, "static_permittivity_tensor": [[13.0, 0, 0], [0, 13.0, 0], [0, 0, 13.8]], "electronic_permittivity_tensor": [[10.6, 0, 0], [0, 10.6, 0], [0, 0, 11.4]], "born_charges_e": [{"site": "Ag", "mean": 0.33, "tensor": [[0.39, 1.62, 0], [-1.62, 0.39, 0], [0, 0, 0.21]]}, {"site": "Au", "mean": 3.28, "tensor": [[3.26, 2.05, 0], [-2.05, 3.26, 0], [0, 0, 3.31]]}, {"site": "F", "mean": -0.6, "tensor": [[-0.22, -1.17, 0.43], [0.05, -1.0, 0.22], [-0.08, 1.05, -0.59]]}], "infrared_active_frequencies_cm-1": [143, 148, 200, 207, 244, 248, 580, 582], "permittivity_that_each_adds": [0.73, 0.21, 0.14, 0.38, 0.09, 0.52, 0.22, 0.11], "other_optical_frequencies_cm-1": [45, 94, 182, 183, 433, 461], "highest_polar_longitudinal_frequency_cm-1": 590}, "structure": {"cell": {"a": 5.664, "c": 14.55}, "sites": [["Ag", "3a", 0, 0, 0], ["Au", "3b", 0, 0, 0.5], ["F", "18f", 0.023, 0.4284, 0.2445]], "relaxed_in": "r²SCAN", "starting_structure": "a calculated one from the Alexandria database"}, "ground_state": {"method": "r²SCAN", "program": "dft", "energy_above_hull_meV_per_atom": 0, "magnetic_order": "none"}, "notes_on_the_results": {"notes": ["The k-mesh may be coarse for the vibrations. It wasn't refined further, since a small error in their forces would change the static permittivity by under 4%.", "The least direct gap is only 1.07 eV in r²SCAN, whose gaps are usually too narrow, so the electronic permittivity and the figures that grow with it may be too large. In our tests r²SCAN's ε∞ was 7% above measurement in GaAs, but 29% in Cu₂O, whose band edge has d states.", "Of the 2.40 that the ions add to the mean permittivity, 0.73 comes from the vibration at 143 cm⁻¹ (kinetic energy 66% Ag, 21% F and 13% Au), 0.52 from that at 248 cm⁻¹ (68% F and 25% Au) and 0.38 from that at 207 cm⁻¹ (91% F). The polar vibrations' mean frequency, weighted by what each adds and taken over inverse squares, is 187 cm⁻¹.", "The lowest optical vibration's kinetic energy is 100% F, and the highest one's 85% F and 15% Au.", "The structure's symmetry forbids piezoelectricity."]}, "run_times": {"this_property": ["r²SCAN DFPT Γ-point phonons, permittivity and Born charges with their ground state (8 atoms, 196 k-points, 12×12×12 k-mesh for the density and further k-points of its own for the field's response): 2.0 min on 16 vCPUs (AMD EPYC)."]}}